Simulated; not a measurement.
{"formula": "Sr3Ca5Te8", "space_group": "R-3m", "property": "electronic permittivity and Born charges", "method": {"name": "HSE06 perturbation theory, with the ions held, on the structure from r²SCAN+rVV10", "program": "dft", "known_error": "In our tests of HSE06 on 19 crystals without moments, the electronic permittivity was typically 2% from the measured one, and at worst 35% too low."}, "notes": ["The indices and the reflectance, at normal incidence, hold well below the gap and above the vibrations, and the polarisability is by Clausius and Mossotti's relation. A single permittivity is a mean over directions, and the single index and the reflectance follow from the mean electronic permittivity. The principal indices are listed lowest first, and the birefringence is their spread.", "Tensors have x along a and y in the plane of a and b, and a Born tensor is that of the atom at its site's listed position, with a row for each direction of the field. An element's sites are numbered in the structure's order.", "The structure's stability wasn't tested in HSE06.", "The values leave out spin–orbit coupling.", "The remaining notes are on the crystal's structure and ground state.", "The gap in r²SCAN+rVV10 is typically 20 to 30% too narrow, by our tests.", "With spin–orbit coupling a gap in r²SCAN+rVV10 is usually too narrow, so it needn't be nearer the real one than the gap without."], "caution": "Some of these results are doubtful; see the notes after them.", "values": {"electronic_permittivity": 5.58, "refractive_index": 2.36, "principal_refractive_indices": [2.361, 2.361, 2.363], "birefringence": 0.002, "reflectance_below_the_gap": 0.164, "electronic_polarisability_Å3_per_formula_unit": 78.1, "electronic_permittivity_tensor": [[5.57, 0, 0], [0, 5.57, 0], [0, 0, 5.58]], "born_charges_e": [{"site": "Sr", "mean": 2.37, "tensor": [[2.36, 0, 0], [0, 2.29, 0.03], [0, 0.03, 2.45]]}, {"site": "Ca1", "mean": 2.39, "tensor": [[2.45, 0, 0], [0, 2.45, 0], [0, 0, 2.28]]}, {"site": "Ca2", "mean": 2.4, "tensor": [[2.34, 0, 0], [0, 2.34, 0], [0, 0, 2.52]]}, {"site": "Ca3", "mean": 2.31, "tensor": [[2.31, 0, 0], [0, 2.4, -0.02], [0, -0.03, 2.23]]}, {"site": "Te1", "mean": -2.34}, {"site": "Te2", "mean": -2.36, "tensor": [[-2.37, 0.03, -0.04], [0.03, -2.34, 0.02], [-0.04, 0.02, -2.36]]}]}, "structure": {"cell": {"a": 9.147, "c": 22.417}, "sites": [["Sr", "9d", 0.5, 0, 0.5], ["Ca", "3a", 0, 0, 0], ["Ca", "3b", 0, 0, 0.5], ["Ca", "9e", 0.5, 0, 0], ["Te", "6c", 0, 0, 0.2543], ["Te", "18h", 0.1638, 0.8362, 0.5862]], "relaxed_in": "r²SCAN+rVV10", "starting_structure": "a calculated one from the Alexandria database"}, "ground_state": {"method": "r²SCAN+rVV10", "program": "dft", "energy_above_hull_meV_per_atom": 9, "magnetic_order": "none"}, "notes_on_the_results": {"notes": ["Those differ slightly, which adds to the error of any difference between the runs, and can by itself fail a check.", "The field's k-mesh was a little too coarse. So HSE06's response is corrected by two thirds of the change that r²SCAN shows from that mesh to a converged one, since HSE06's electronic permittivity changed by about that share in our tests. Uncorrected, the mean electronic permittivity is 5.42."]}, "run_times": {"this_property": ["HSE06 single point (16 atoms, 2×2×2 k-mesh): 13 s on 16 vCPUs (AMD EPYC).", "HSE06 DFPT permittivity and Born charges with their ground state (16 atoms, 2×2×2 k-mesh): 6.7 min on 32 vCPUs (Intel Xeon).", "r²SCAN DFPT permittivity and Born charges with their ground state (16 atoms, 2×2×2 k-mesh): 3.8 min on 4 vCPUs (Intel Xeon).", "r²SCAN DFPT permittivity and Born charges with their ground state (16 atoms, 3×3×3 k-mesh, further k-points of its own for the field's response): 47 s on 16 vCPUs (AMD EPYC).", "Together these used 4.1 vCPU-hours."]}}